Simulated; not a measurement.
{"formula": "Pb3Bi2O8", "space_group": "C2/m", "property": "relaxed structure and formation energy", "method": {"name": "r²SCAN", "program": "dft", "known_error": "On oxides and halides in our tests, it missed measured formation enthalpies by 0.07 eV per atom and volumes by 1% on average. Its competing phases and elements may have used any of our builds. Put on one zero, their energies agreed within 0.13 meV per atom in nine of ten, but about one magnetic run in fifty ended in another state."}, "notes": ["A learned potential took the relaxation's first steps, and DFT finished it. No distortion of lower symmetry was looked for, except any that an order of spins or orbitals brings, so the crystal may be unstable against one.", "The values with spin–orbit coupling rest on a further run, with no atom moved. All the others leave it out. In our tests on four compounds of Pb, formation energies lay 0.12 eV per atom below measured enthalpies on average without the coupling, and 0.03 below with it.", "The hull is built from a list of measured and predicted phases of these elements, in the same method. Most of those were relaxed by a learned potential and then loosely by DFT, which in a few left the potential's cell as it was.", "Without spin–orbit coupling, which lowers free atoms of Tl, Pb, Bi and Po, the cohesive energy is too high.", "A label such as Pb1 counts that element's sites, in the structure's order.", "The formation energy is relative to fcc Pb, rhombohedral Bi and O₂ molecules.", "The gap in r²SCAN is typically 20 to 30% too narrow, by our tests."], "structure": {"cell": {"a": 12.191, "b": 6.483, "c": 6.132, "beta": 113.36}, "sites": [["Pb", "2a", 0, 0, 0], ["Pb", "4h", 0, 0.2604, 0.5], ["Bi", "4i", 0.27, 0, 0.848], ["O", "4i", 0.1073, 0, 0.4503], ["O", "4i", 0.4117, 0, 0.6095], ["O", "8j", 0.1344, 0.2291, 0.8686]], "relaxed_in": "r²SCAN", "before_relaxation": {"source": "a calculated one from the Alexandria database", "space_group": "C2/m", "cell": {"a": 12.231, "b": 6.589, "c": 6.133, "beta": 112.57}, "sites": [["Pb", "2a", 0, 0, 0], ["Pb", "4h", 0, 0.2606, 0.5], ["Bi", "4i", 0.2717, 0, 0.8491], ["O", "4i", 0.1087, 0, 0.4504], ["O", "4i", 0.4102, 0, 0.6134], ["O", "8j", 0.1339, 0.232, 0.8713]]}}, "values": {"formation_energy_eV_per_atom": -1.055, "energy_above_hull_meV_per_atom": 100, "cohesive_energy_eV_per_atom": 3.8, "band_gap_eV": 1.67, "gap_is_direct": false, "least_direct_gap_eV": 1.78, "density_g_per_cm3": 8.71, "volume_Å3_per_atom": 17.11, "magnetic_order": "none", "formation_energy_with_spin_orbit_eV_per_atom": -0.921, "band_gap_with_spin_orbit_eV": 1.59, "least_direct_gap_with_spin_orbit_eV": 1.72, "dimensions_of_bonding": 3, "is_polar": false, "nearest_neighbours_Å": {"Pb–O": 2.14, "Bi–O": 2.26}, "neighbours": {"Pb1": "6 O (2 at 2.54 and 4 at 2.57 Å)", "Pb2": "6 O (2 at 2.14, 2 at 2.21 and 2 at 2.23 Å) [PbO₆ octahedron, angles 80 to 97°]", "Bi": "6 O at 2.26 to 2.67 Å [distorted BiO₆ trigonal prism]", "O1": "3 Pb (2 at 2.23 and 1 at 2.54 Å) and 1 Bi at 2.46 Å", "O2": "2 Pb at 2.14 Å (93° apart) and 1 Bi at 2.67 Å", "O3": "2 Pb at 2.21 and 2.57 Å and 2 Bi at 2.26 and 2.42 Å"}, "shortest_distances_of_other_pairs_Å": {"Pb–Pb": 3.11, "Pb–Bi": 3.56, "Bi–Bi": 3.87}, "lowest_mixture_of_other_formulas": [{"formula": "Pb2Bi2O7", "space_group": "Fdd2", "share_of_atoms": 0.635, "formation_energy_eV_per_atom": -1.13, "structure_is_by_analogy": true}, {"formula": "Pb3O4", "space_group": "P4_2/mbc", "share_of_atoms": 0.269, "formation_energy_eV_per_atom": -1.166, "structure_is_from": "the Materials Project"}, {"formula": "Bi2O3", "space_group": "P2_1/c", "share_of_atoms": 0.096, "formation_energy_eV_per_atom": -1.284, "structure_is_from": "the Materials Project"}], "energy_above_that_mixture_meV_per_atom": 100}, "notes_on_the_results": {"notes": ["Through its 6 O, Pb1 shares edges with 4 Pb and 2 Bi, and corners with 6 Bi. Through its 6 O, Pb2 shares edges with 4 Pb and 2 Bi, and corners with 4 Bi. Through its 6 O, Bi shares edges with 3 Pb and 2 Bi, and corners with 7 Pb.", "Another structure of this formula, one built by analogy with a form of Pb₃P₂O₈, in space group C2/c, lies 65 meV per atom above the crystal.", "No moments survive from a start with parallel spins.", "The band gap is indirect, from the zone-boundary point k = (0.5, 0.5, 0) to a point near k = (1.19, 0, −0.32). The least direct gap lies at a point near k = (1.2, 0, −0.33). Here k is in the reciprocal axes of the conventional cell."]}, "run_times": {"relaxation_and_ground_state": ["The learned potential PET-MAD, first guess at the structure, which DFT may not use (13 atoms): 17 s on 4 vCPUs (AMD EPYC).", "r²SCAN single point, 3 runs (13 atoms): from 6 s (30 k-points) to 23 s (180 k-points) on 4 vCPUs (Intel Xeon), summing to 45 s.", "r²SCAN relaxation (13 atoms, 48 k-points, 8 steps): 10 s on 16 vCPUs (Intel Xeon).", "r²SCAN single point with band energies (13 atoms, 48 k-points, bands at 95 k-points): 14 s on 16 vCPUs (Intel Xeon).", "r²SCAN single point with band energies, 2 runs (13 atoms, 48 k-points): 10 s (bands at 20 k-points) and 17 s (bands at 40 k-points) on 4 vCPUs (Intel Xeon).", "r²SCAN+SOC single point with band energies (13 atoms, 30 k-points, bands at 13 k-points): 12 s on 16 vCPUs (Intel Xeon).", "Together these used 16 vCPU-minutes."]}}